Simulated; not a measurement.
{"title": "The residual resistivity of Al3Li (L12) with vacancies on sites of Li, 5.8 for each 100 of all its sites, which is 23% of its Li sites", "composition, at.%": {"Li": 20.4, "Al": 79.6}, "the perfect crystal": "Al3Li (L12), Pm-3m (221)", "series": ["The residual resistivity of Al3Li (L12) with vacancies on sites of Li", "The residual resistivity of Al3Li (L12) with defects, about 6 for each 100 of all the crystal's sites", "The residual resistivity of aluminides with vacancies on sites of the other element, about 6 for each 100 of all the crystal's sites"], "method": "The Kubo–Greenwood formula, summed by our own script on the levels and velocities of plane-wave PAW DFT in VASP 6.6.1, in r²SCAN, PBEsol and LDA, all on structures that PBEsol relaxed at 400 eV on 2×2×2 k-points. Each method has one self-consistent run on each cell, on 8 other inequivalent k-points, at 400 eV, with a Gaussian smearing of 0.1 eV and the PBE PAW datasets Li and Al. The runs have no spin, and no moments were tried. A periodic cell conducts perfectly by itself, so each one's conductivity, as a mean over directions, was summed with an added scattering rate η of 0.1 to 0.5 eV (a Lorentzian's half width), and fitted to 1/(ρ + aη) + cη. The result is the cells' mean ρ, and the extrapolation is our own. The atoms are at rest, so it leaves out phonons, as well as grain boundaries, surfaces, spin–orbit coupling and localisation beyond the cell.", "structures found by": "Three supercells of different shapes each had 52 Li and 156 Al sites. In each, 12 random Li atoms were taken out. Each cell was shaken and relaxed on the learned potential PET-MAD, and PBEsol then relaxed its atoms and its cell. The disorder is frozen in, and wasn't annealed. We didn't calculate whether the crystal would hold so much, or would hold it in this form, so a real film may instead have other defects, clusters or a second phase.", "our tests": "We compared about 680 of our results with about 3 defects for each 100 sites, in PBEsol, with the dilute limit by another method and program, which they needn't match exactly. In hosts with ample carriers, about 530 defects with no spin gave a median of 0.99 times that limit, with four fifths between 0.78 and 1.22 times, and all between 0.3 and 2.5. Another 70 weak scatterers, whose limit is under 5 µΩ·cm, gave 0.8 to 2.3 times, and 34 that were run with spin 0.2 to 1.9. In semimetals and other hosts with few carriers, 46 gave 0.1 to 3.3 times. That leaves out the cases that we call unresolved and ten whose guests lay in another place, and no larger amount was compared. The functionals share these errors, so their spread is no bound on them.", "lab check": "This method narrowly passed its lab check on crystals. r²SCAN (or PBEsol, for three with moments) was off by a factor of 1.32 on average, where our limit for passing is 1.35, against the measured residual resistivities of 21 crystals with 2 to 26% of vacancies or solutes. It gave 0.6 to 1.3 times the measured value, but 3.5 times for one nitride whose perfect crystal is unstable. It put in the right order all ten pairs that differ only in amount, and whose measured values differ by over 20%. None had interstitials or exchanged atoms, and none was of NiAl, TiN, Ru, Mo, Rh or Ir.", "doubts": ["Some of these results are doubtful; see the notes after them."], "results": {"r²SCAN": {"the residual resistivity, in µΩ·cm": 1.3, "the same from each cell alone, µΩ·cm": [1.1, 1.5, 1.3], "the same from η of 0.2 to 0.6 eV, µΩ·cm": 1.7, "the same for the perfect crystal, which should give zero, µΩ·cm": 0.1, "states at the Fermi level, per eV and atom": 0.32, "the perfect crystal's states there": 0.32}, "PBEsol": {"the residual resistivity, in µΩ·cm": 1.4, "the same from each cell alone, µΩ·cm": [1.3, 1.6, 1.3], "the same from η of 0.2 to 0.6 eV, µΩ·cm": 1.9, "the same for the perfect crystal, which should give zero, µΩ·cm": 0.1, "states at the Fermi level, per eV and atom": 0.35, "the perfect crystal's states there": 0.33}, "LDA": {"the residual resistivity, in µΩ·cm": 1.4, "the same from each cell alone, µΩ·cm": [1.4, 1.6, 1.4], "the same from η of 0.2 to 0.6 eV, µΩ·cm": 2.0, "the same for the perfect crystal, which should give zero, µΩ·cm": 0.1, "states at the Fermi level, per eV and atom": 0.34, "the perfect crystal's states there": 0.32}}, "the methods' range, as % of their mean": 7, "the resistivity over the number of defects for each 100 of all the sites, µΩ·cm": {"r²SCAN": 0.23, "PBEsol": 0.24, "LDA": 0.24}, "each element's rough share of the states at the Fermi level within the atoms' spheres, in r²SCAN, %": {"Li": 9, "Al": 91}, "the relaxed cells, in PBEsol": {"density, g/cm³": 2.28, "the perfect crystal's density, g/cm³": 2.28, "swelling over the perfect crystal with as many sites, % by volume (unsure by 0.5 points or more)": -1.8, "the largest principal strain of any cell against the perfect crystal, at equal volumes, % (unsure by up to 2 points)": 0.2, "rms move of the atoms from their sites, Å": 0.04, "shortest and typical distance from an atom of the first element to the nearest of the second, Å": {"Li–Li": [3.92, 3.95], "Li–Al": [2.78, 2.8], "Al–Al": [2.72, 2.77]}}, "the first cell": {"vectors, Å": [[0.0, -11.928, -7.947], [-0.004, -7.951, 11.918], [-15.929, -0.003, 0.004]], "atoms, Å": [["Li", -11.95, -15.91, 0.01], ["Li", -11.93, -15.92, 3.97], ["Li", -11.93, -11.91, -3.97], ["Li", -11.93, -11.94, 0.01], ["Li", -11.91, -11.91, 3.99], ["Li", -11.96, -11.94, 7.98], ["Li", -11.93, -7.94, -3.98], ["Li", -11.95, -7.96, 3.99], ["Li", -11.94, -3.97, -0.02], ["Li", -11.94, -4.01, 3.98], ["Li", -11.96, -7.96, 11.91], ["Li", -7.96, -11.93, -3.97], ["Li", -7.95, -11.91, 0.02], ["Li", -7.97, -11.96, 3.97], ["Li", -7.96, -7.95, 0.0], ["Li", -7.96, -7.94, 7.97], ["Li", -7.98, -4.01, 0.0], ["Li", -7.96, -3.96, 3.97], ["Li", -7.96, -19.86, 3.96], ["Li", -3.99, -15.89, 0.01], ["Li", -4.0, -11.95, 0.02], ["Li", -3.98, -11.94, 7.94], ["Li", -4.0, -7.93, -3.99], ["Li", -4.0, -7.96, 0.0], ["Li", -3.98, -7.95, 3.99], ["Li", -4.03, -7.95, 7.94], ["Li", -4.0, -3.96, 0.0], ["Li", -4.0, -3.99, 3.98], ["Li", -3.98, -7.95, 11.91], ["Li", -0.01, -15.92, 0.01], ["Li", -0.01, -15.91, 3.97], ["Li", -0.01, -11.94, -3.98], ["Li", -0.01, -11.92, 0.0], ["Li", -0.01, -11.92, 3.99], ["Li", -0.01, -11.92, 7.93], ["Li", -0.01, -7.95, -3.96], ["Li", -0.01, -7.96, 0.0], ["Li", -15.92, -7.95, 3.96], ["Li", -0.01, -3.98, 3.98], ["Li", -0.03, -19.87, 3.98], ["Al", -9.91, -13.95, 0.01], ["Al", -9.91, -15.91, 1.98], ["Al", -11.93, -13.92, 1.99], ["Al", -9.91, -13.95, 3.98], ["Al", -9.89, -15.9, 5.96], ["Al", -11.92, -13.91, 5.96], ["Al", -9.91, -9.9, -3.98], ["Al", -9.95, -11.92, -1.98], ["Al", -11.93, -9.9, -1.96], ["Al", -9.97, -9.9, 0.0], ["Al", -9.94, -11.92, 1.99], ["Al", -11.93, -9.91, 1.97], ["Al", -9.92, -9.9, 3.99], ["Al", -9.9, -11.93, 6.01], ["Al", -11.93, -9.9, 6.01], ["Al", -9.95, -9.94, 7.95], ["Al", -9.92, -3.99, -2.03], ["Al", -11.95, -9.9, 9.89], ["Al", -9.88, -5.98, -3.98], ["Al", -9.94, -7.95, -2.0], ["Al", -11.94, -6.0, -1.96], ["Al", -9.98, -6.01, -0.01], ["Al", -9.95, -7.95, 2.0], ["Al", -11.94, -6.0, 1.95], ["Al", -9.92, -6.01, 3.99], ["Al", -9.93, -7.95, 5.98], ["Al", -11.93, -6.01, 6.01], ["Al", -9.94, -5.96, 7.95], ["Al", -9.98, -7.94, 9.9], ["Al", -11.94, -17.93, 1.95], ["Al", -9.95, -1.99, -0.02], ["Al", -9.96, -3.99, 1.99], ["Al", -11.95, -1.99, 1.98], ["Al", -9.95, -13.92, -3.97], ["Al", -9.92, -15.92, -1.95], ["Al", -11.94, -13.93, -1.98], ["Al", -9.92, -17.86, 3.96], ["Al", -9.94, -11.92, -5.97], ["Al", -11.93, -9.93, -5.96], ["Al", -6.0, -13.95, 0.02], ["Al", -5.99, -15.9, 2.01], ["Al", -7.96, -13.98, 1.99], ["Al", -5.98, -13.97, 3.98], ["Al", -6.0, -15.89, 5.95], ["Al", -7.96, -13.95, 5.97], ["Al", -5.97, -9.93, -3.99], ["Al", -5.95, -11.93, -2.01], ["Al", -7.96, -9.91, -2.02], ["Al", -5.97, -9.95, 0.01], ["Al", -5.95, -11.95, 2.04], ["Al", -7.96, -9.91, 2.03], ["Al", -5.99, -9.95, 3.98], ["Al", -5.99, -11.95, 5.94], ["Al", -7.96, -9.95, 5.96], ["Al", -6.01, -9.98, 7.93], ["Al", -6.01, -3.98, -2.02], ["Al", -7.97, -9.96, 9.9], ["Al", -6.04, -13.91, 7.93], ["Al", -6.01, -7.95, -2.03], ["Al", -7.97, -5.97, -2.03], ["Al", -5.99, -5.97, 0.0], ["Al", -6.0, -7.96, 2.03], ["Al", -7.97, -6.0, 2.01], ["Al", -6.02, -5.99, 3.98], ["Al", -6.03, -7.96, 5.93], ["Al", -7.97, -5.97, 5.97], ["Al", -6.02, -5.92, 7.95], ["Al", -5.98, -7.93, 9.93], ["Al", -7.96, -17.82, 1.99], ["Al", -5.98, -1.98, -0.01], ["Al", -5.98, -3.98, 1.99], ["Al", -7.96, -1.98, 1.98], ["Al", -5.94, -13.88, -3.98], ["Al", -6.01, -15.9, -1.96], ["Al", -7.96, -13.93, -1.96], ["Al", -5.98, -17.81, 3.98], ["Al", -5.94, -11.91, -5.94], ["Al", -7.94, -9.88, -5.97], ["Al", -2.01, -13.91, 0.01], ["Al", -2.03, -15.9, 2.02], ["Al", -4.0, -13.93, 2.06], ["Al", -2.04, -13.92, 3.98], ["Al", -2.04, -15.9, 5.93], ["Al", -4.01, -13.91, 5.89], ["Al", -2.04, -9.96, -3.98], ["Al", -2.03, -11.93, -2.02], ["Al", -4.0, -9.96, -2.02], ["Al", -2.01, -9.95, 0.0], ["Al", -2.03, -11.94, 2.03], ["Al", -4.0, -9.97, 2.03], ["Al", -2.02, -9.96, 3.98], ["Al", -2.03, -11.93, 5.92], ["Al", -4.0, -9.98, 5.93], ["Al", -1.98, -9.91, 7.94], ["Al", -1.96, -3.97, -1.96], ["Al", -3.99, -9.94, 9.92], ["Al", -2.01, -13.91, 7.93], ["Al", -2.0, -7.95, -1.99], ["Al", -3.99, -5.96, -1.99], ["Al", -1.98, -5.93, 0.0], ["Al", -2.0, -7.95, 1.98], ["Al", -3.99, -5.97, 1.98], ["Al", -1.99, -5.96, 3.97], ["Al", -1.98, -7.96, 5.99], ["Al", -4.0, -5.97, 5.97], ["Al", -1.98, -5.99, 7.95], ["Al", -1.98, -7.95, 9.9], ["Al", -4.0, -17.85, 2.01], ["Al", -1.96, -2.01, -0.01], ["Al", -1.97, -3.97, 1.96], ["Al", -3.98, -1.96, 2.01], ["Al", -2.03, -13.89, -3.98], ["Al", -2.0, -3.98, 5.96], ["Al", -3.99, -13.9, -2.01], ["Al", -2.04, -17.87, 3.97], ["Al", -2.04, -11.92, -5.94], ["Al", -4.0, -9.92, -5.97], ["Al", -13.94, -13.92, 0.01], ["Al", -13.94, -15.92, 1.98], ["Al", -0.01, -13.91, 2.0], ["Al", -13.93, -13.91, 3.98], ["Al", -13.94, -15.9, 5.96], ["Al", -0.01, -13.91, 5.95], ["Al", -13.93, -9.93, -3.97], ["Al", -13.93, -11.93, -1.98], ["Al", -0.01, -9.94, -1.99], ["Al", -13.91, -9.92, 0.0], ["Al", -13.93, -11.92, 1.99], ["Al", 0.0, -9.95, 1.99], ["Al", -13.93, -9.93, 3.98], ["Al", -13.93, -11.91, 5.97], ["Al", -15.93, -9.9, 5.99], ["Al", -13.95, -9.89, 7.95], ["Al", -13.97, -3.97, -1.95], ["Al", -0.01, -9.92, 9.92], ["Al", -13.94, -5.96, -3.96], ["Al", -13.91, -7.95, -1.95], ["Al", -15.93, -5.94, -1.95], ["Al", -13.93, -5.96, 0.0], ["Al", -13.91, -7.95, 1.95], ["Al", -15.93, -5.94, 1.95], ["Al", -13.94, -5.97, 3.97], ["Al", -13.94, -7.96, 6.01], ["Al", -15.93, -6.01, 6.0], ["Al", -13.94, -6.03, 7.95], ["Al", -13.95, -7.96, 9.89], ["Al", -0.01, -17.93, 1.95], ["Al", -13.98, -2.01, -0.01], ["Al", -13.96, -3.98, 1.95], ["Al", -0.01, -2.02, 1.96], ["Al", -13.94, -13.93, -3.97], ["Al", -13.94, -4.0, 5.97], ["Al", -0.01, -13.92, -1.99], ["Al", -13.94, -17.9, 3.96], ["Al", -13.94, -11.93, -5.96], ["Al", -0.02, -9.93, -5.96]]}, "notes_on_the_results": {"doubts": ["In r²SCAN, PBEsol and LDA a higher range of η moves the value by over 20%."]}, "run_times": ["relaxations with the learned potential PET-MAD, and not DFT, 4 runs (196 to 208 atoms): 29 to 31 s each on 4 vCPUs (AMD EPYC, Intel Xeon).", "PBEsol relaxation, in VASP, 4 runs (196 to 208 atoms): 136 to 188 s each on 32 vCPUs (AMD EPYC, Intel Xeon).", "r²SCAN single point with optical matrix elements, in VASP, 6 runs (196 to 208 atoms): 706 to 1,521 s each on 32 vCPUs (AMD EPYC, Intel Xeon).", "PBEsol single point with optical matrix elements, in VASP, 6 runs (196 to 208 atoms): 423 to 1,346 s each on 32 vCPUs (AMD EPYC, Intel Xeon).", "LDA single point with optical matrix elements, in VASP, 6 runs (196 to 208 atoms): 294 to 702 s each on 32 vCPUs (AMD EPYC, Intel Xeon)."]}